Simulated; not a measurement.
{"material": "amorphous Hf₇₉Ta₁₆La₅ oxide", "family": "amorphous high-κ oxides", "design": {"base": "Hf", "second": "La", "second_percent": 5, "third": "Ta", "third_percent": 16, "fourth": null, "fourth_percent": 0, "nitrogen": 0}, "nominal_atomic_percent": {"Hf": 25.86, "La": 1.64, "O": 67.27, "Ta": 5.24}, "method": "One cell of this glass, which learned potentials quenched from the melt and DFT then relaxed. One cell's values scatter about the glass's. Springs kept the hot anions from pairing. So fast a quench leaves more disorder than a real glass has, and the composition may really crystallise or unmix. VASP then calculated the cells in r²SCAN+rVV10 at one k-point, without spin. A cell counts as relaxed if no force is over 0.15 eV/Å. A learned potential proposes how the ions follow a strain or a field, and directions in which it slides are pinned. That can leave one cell's modulus a fifth too high. The moduli are Voigt's averages, an upper bound. Neighbours are counted within 1.32 times the cation's usual distance to its three nearest anions, and their means are over the cations. The mean bond length averages each kind of bond's median. The formation energy is from the elements' crystals and molecules, whose runs had their own cutoff and k-meshes, with no correction. The electrons' responses are plain r²SCAN's. The spectrum is of independent electrons on a finer mesh, with the empty bands raised by HSE06's shift. Tauc's line is fitted where α is 30,000 to 200,000 per cm, and no gap is given where it ends well below the cells' lowest transitions. The index is at 633 nm, from ε∞ in a finite field, with that spectrum's dispersion.", "check_against_measurements": {"summary": "Against measurements on dense films and bulk glasses of oxides and oxynitrides, this method's mean error, and its root-mean-square error in a change, were: density 1% low and 5% (45 cases); Young's modulus 18% low and 21% (29 cases); index 1% high and 3% (34 cases); dielectric constant κ 3% low and 37% (76 cases); Tauc gap 13% low and 23% (31 cases, and 1 with no value). Over amorphous materials of all sorts, they were 1% high and 2% for 50 bond lengths, and 1% high and 13% for 53 coordination numbers. No formation energy or thermal conductivity was compared.", "properties": {"density": {"bar": "met", "least_change_taken_as_resolved": "12%"}, "Young's modulus": {"bar": "missed, with an error in a change of 21% (23% among films), against a bar of 11% and 64% for predicting no change", "least_change_taken_as_resolved": "26%"}, "refractive index": {"bar": "missed, with an error in a change of 4.1% among films, against a bar of 3.5% and 19% for predicting no change", "least_change_taken_as_resolved": "7%"}, "dielectric constant κ": {"bar": "missed, with an error in a change of 37% (45% among films), against a bar of 15% and 90% for predicting no change", "least_change_taken_as_resolved": "57%"}, "Tauc gap": {"bar": "missed, with an error in a change of 23%, against a bar of 9% and 39% for predicting no change", "least_change_taken_as_resolved": "26%"}, "mean bond length": {"bar": "missed, with an error in a change of 2.7% among films, against a bar of 2% and 22% for predicting no change", "least_change_taken_as_resolved": "4%"}, "mean coordination number": {"bar": "missed, with an error in a change of 13% (15% among films), against a bar of 10% and 69% for predicting no change", "least_change_taken_as_resolved": "17%"}}}, "atoms_in_the_cell": {"Hf": 26, "La": 1, "O": 66, "Ta": 5}, "density_g_per_cm3": 8.942, "youngs_modulus_gpa": 131.339, "mean_coordination": 6.156, "mean_bond_length_angstrom": 2.087, "formation_energy_ev_per_atom": -3.631, "bulk_modulus_gpa": 126.955, "shear_modulus_gpa": 49.465, "failures": [], "structure_from_the_learned_potential": {"cubic_cell_side_angstrom": 10.817, "positions_angstrom": {"Hf": [[4.198, 5.21, 4.345], [10.181, 4.592, 7.0], [4.788, 7.857, 1.756], [6.025, 7.838, 9.636], [9.267, 10.282, 9.207], [3.539, 8.303, 6.564], [7.83, 2.779, 8.647], [3.727, 10.683, 3.793], [0.958, 7.205, 0.859], [8.983, 1.145, 5.782], [5.981, 2.61, 4.848], [8.857, 6.554, 9.014], [9.268, 7.156, 5.082], [6.237, 6.427, 6.64], [6.852, 9.371, 4.087], [1.755, 0.693, 8.514], [4.604, 2.892, 8.032], [0.382, 4.856, 3.493], [9.624, 9.97, 2.386], [2.059, 2.795, 5.556], [0.687, 1.715, 2.783], [0.672, 10.05, 5.752], [8.431, 6.886, 1.561], [0.949, 7.92, 8.519], [2.226, 5.095, 8.691], [4.775, 0.39, 10.74]], "La": [[5.504, 4.316, 0.996]], "O": [[6.093, 3.438, 9.31], [7.878, 2.285, 4.596], [10.805, 8.197, 5.806], [9.178, 2.829, 6.97], [4.932, 9.885, 6.496], [4.017, 2.678, 6.036], [5.196, 9.202, 0.142], [6.36, 2.101, 6.992], [0.288, 2.945, 4.406], [4.119, 2.25, 0.538], [4.962, 0.773, 8.675], [8.044, 0.822, 8.314], [6.896, 6.257, 8.58], [4.398, 6.101, 2.622], [2.746, 2.433, 8.959], [4.473, 6.919, 5.476], [7.97, 5.035, 0.817], [9.351, 6.126, 3.276], [2.334, 6.901, 7.413], [1.445, 1.275, 0.759], [7.571, 10.648, 2.611], [10.228, 3.809, 1.951], [2.321, 4.627, 4.583], [8.864, 8.844, 3.898], [10.081, 6.117, 0.04], [7.164, 7.714, 5.382], [8.716, 2.498, 10.567], [10.345, 0.335, 4.421], [5.381, 0.751, 4.264], [9.675, 1.272, 2.1], [6.847, 7.816, 2.366], [6.675, 0.799, 10.76], [6.953, 2.677, 1.956], [1.347, 6.128, 2.385], [3.98, 4.76, 7.905], [1.885, 9.527, 7.627], [10.595, 5.509, 5.306], [9.03, 4.446, 8.973], [10.006, 10.574, 6.987], [5.319, 6.61, 0.227], [4.93, 9.025, 3.483], [3.637, 10.725, 1.737], [2.338, 1.348, 3.993], [2.61, 9.475, 5.039], [3.207, 4.601, 10.542], [6.988, 9.439, 8.549], [0.021, 0.68, 9.281], [1.26, 3.903, 7.174], [2.676, 8.359, 1.384], [1.857, 6.75, 9.92], [8.593, 6.108, 6.797], [9.027, 10.351, 0.374], [0.691, 3.831, 10.268], [4.986, 3.621, 3.424], [10.089, 8.15, 1.615], [4.965, 7.665, 7.898], [5.914, 4.722, 5.63], [0.047, 6.047, 8.25], [0.863, 9.05, 10.429], [7.916, 7.646, 10.474], [1.531, 1.094, 6.564], [1.863, 3.391, 2.129], [0.862, 10.314, 2.403], [2.917, 10.606, 9.981], [9.757, 8.37, 8.626], [7.424, 10.598, 5.786]], "Ta": [[6.269, 10.782, 7.434], [1.968, 10.118, 0.802], [2.344, 3.049, 0.356], [7.874, 1.295, 1.294], [9.685, 4.14, 0.221]]}}, "structure_relaxed_by_dft": {"cubic_cell_side_angstrom": 10.777, "positions_angstrom": {"Hf": [[4.174, 5.18, 4.33], [10.148, 4.57, 6.973], [4.756, 7.84, 1.756], [5.998, 7.815, 9.608], [9.225, 10.236, 9.169], [3.535, 8.277, 6.519], [7.804, 2.765, 8.623], [3.72, 10.652, 3.771], [0.946, 7.167, 0.831], [8.976, 1.154, 5.748], [5.981, 2.616, 4.805], [8.819, 6.521, 8.985], [9.234, 7.135, 5.096], [6.197, 6.384, 6.626], [6.813, 9.333, 4.102], [1.742, 0.702, 8.479], [4.593, 2.883, 7.991], [0.367, 4.847, 3.482], [9.588, 9.917, 2.384], [2.052, 2.784, 5.522], [0.666, 1.727, 2.764], [0.685, 10.016, 5.727], [8.388, 6.861, 1.566], [0.926, 7.897, 8.428], [2.236, 5.104, 8.62], [4.747, 0.401, 10.69]], "La": [[5.47, 4.311, 1.0]], "O": [[6.062, 3.416, 9.286], [7.884, 2.298, 4.57], [10.772, 8.156, 5.905], [9.144, 2.812, 6.96], [4.944, 9.837, 6.403], [4.014, 2.688, 5.988], [5.174, 9.176, 0.145], [6.343, 2.096, 6.957], [0.27, 2.937, 4.415], [4.11, 2.252, 0.537], [4.924, 0.76, 8.616], [8.003, 0.813, 8.288], [6.855, 6.224, 8.56], [4.368, 6.087, 2.621], [2.743, 2.437, 8.923], [4.467, 6.88, 5.455], [7.934, 5.004, 0.834], [9.305, 6.1, 3.281], [2.324, 6.863, 7.352], [1.444, 1.28, 0.763], [7.536, 10.591, 2.615], [10.18, 3.748, 1.967], [2.294, 4.616, 4.568], [8.85, 8.811, 3.92], [10.033, 6.087, 0.044], [7.138, 7.679, 5.383], [8.684, 2.469, 10.534], [10.322, 0.328, 4.398], [5.387, 0.743, 4.247], [9.63, 1.248, 2.084], [6.822, 7.8, 2.383], [6.653, 0.772, 10.693], [6.911, 2.646, 1.962], [1.335, 6.113, 2.374], [4.007, 4.77, 7.844], [1.911, 9.503, 7.595], [10.575, 5.515, 5.303], [8.998, 4.421, 8.956], [9.988, 10.55, 6.983], [5.306, 6.588, 0.242], [4.896, 8.984, 3.486], [3.634, 10.688, 1.724], [2.326, 1.35, 3.964], [2.588, 9.436, 5.002], [3.199, 4.604, 10.485], [6.98, 9.387, 8.496], [0.017, 0.686, 9.268], [1.267, 3.881, 7.151], [2.658, 8.324, 1.374], [1.844, 6.741, 9.848], [8.551, 6.06, 6.784], [8.98, 10.297, 0.375], [0.677, 3.809, 10.245], [4.951, 3.602, 3.39], [10.053, 8.105, 1.615], [4.933, 7.667, 7.875], [5.921, 4.685, 5.59], [0.045, 6.014, 8.222], [0.841, 9.016, 10.379], [7.881, 7.617, 10.447], [1.524, 1.083, 6.528], [1.852, 3.407, 2.127], [0.854, 10.281, 2.392], [2.902, 10.57, 9.933], [9.703, 8.33, 8.597], [7.432, 10.571, 5.765]], "Ta": [[6.26, 10.745, 7.392], [1.949, 10.079, 0.789], [2.331, 3.053, 0.35], [7.835, 1.263, 1.292], [9.642, 4.11, 0.229]]}}, "run_times": ["melt and quench on the learned potential PET-MAD-S 1.6 (with VASP's single points, to correct its pressure), 6 runs (98 to 104 atoms): 5,066 to 7,711 s each on 4 vCPUs (AMD EPYC, Intel Xeon).", "r²SCAN+rVV10 relaxation in VASP, 6 runs (98 to 104 atoms): 325 to 2,796 s each on 16 vCPUs (AMD EPYC, Intel Xeon).", "r²SCAN response to a field in VASP, 4 runs (98 to 103 atoms): 1,797 to 2,887 s each on 16 vCPUs (AMD EPYC).", "r²SCAN+rVV10 force constants in VASP, 4 runs (98 to 103 atoms): 579 to 1,145 s each on 16 vCPUs (AMD EPYC, Intel Xeon).", "r²SCAN+rVV10 elastic constants in VASP, 6 runs (98 to 104 atoms): 930 to 1,733 s each on 16 vCPUs (AMD EPYC, Intel Xeon).", "HSE06 levels in VASP, 4 runs (98 to 103 atoms): 196 to 400 s each on 16 vCPUs (AMD EPYC, Intel Xeon).", "r²SCAN optical spectrum in VASP, 4 runs (98 to 103 atoms): 447 to 1,027 s each on 16 vCPUs (AMD EPYC, Intel Xeon)."]}